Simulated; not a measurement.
{"formula": "TlV3O8", "space_group": "P2_1/m", "property": "electric field gradients and quadrupole couplings", "method": {"name": "r²SCAN", "program": "dft", "known_error": "In our tests on 74 crystals, 83 quadrupole couplings of various elements lay typically 10% from the measured ones, and within 25% four times in five, though small ones can be far off."}, "notes": ["The gradients are for atoms at rest. Vzz is the tensor's principal value of largest size. A coupling is the size of eQVzz/h, for the isotope's tabulated quadrupole moment Q (Stone, IAEA, INDC(NDS)-0833, 2021). A site's number counts its element's sites in the structure's order.", "Spin–orbit coupling is left out, which can move the gradients at and beside Tl. In our tests it moved some heavy elements' by next to nothing, and Bi's in Bi₂Se₃ by over half.", "We haven't compared a gradient at Tl with measurement, so the known error doesn't cover it.", "The remaining notes are on the crystal's structure and ground state.", "The gap in r²SCAN is typically 20 to 30% too narrow, by our tests."], "caution": "The crystal's structure or ground state is in some doubt; see the notes after the results.", "values": {"sites": {"Tl": {"Vzz_1e21_V_per_m2": -9.28, "asymmetry": 0.31}, "V1": {"Vzz_1e21_V_per_m2": 1.91, "asymmetry": 0.33, "Vzz_axis": "at 31° to its shortest bond (to O)", "isotope": "51V", "quadrupole_coupling_size_MHz": 2.4, "highest_NQR_line_MHz": 0.508}, "V2": {"Vzz_1e21_V_per_m2": -1.96, "asymmetry": 0.75, "Vzz_axis": "at 67° to its shortest bond (to O)", "isotope": "51V", "quadrupole_coupling_size_MHz": 2.47, "highest_NQR_line_MHz": 0.497}, "O1": {"Vzz_1e21_V_per_m2": 3.57, "asymmetry": 0.34, "isotope": "17O", "quadrupole_coupling_size_MHz": 2.21, "highest_NQR_line_MHz": 0.649}, "O2": {"Vzz_1e21_V_per_m2": -3.1, "asymmetry": 0.53, "isotope": "17O", "quadrupole_coupling_size_MHz": 1.92, "highest_NQR_line_MHz": 0.549}, "O3": {"Vzz_1e21_V_per_m2": 2.94, "asymmetry": 0.7, "isotope": "17O", "quadrupole_coupling_size_MHz": 1.82, "highest_NQR_line_MHz": 0.506}, "O4": {"Vzz_1e21_V_per_m2": -4.23, "asymmetry": 0.68, "isotope": "17O", "quadrupole_coupling_size_MHz": 2.62, "highest_NQR_line_MHz": 0.73}, "O5": {"Vzz_1e21_V_per_m2": -1.31, "asymmetry": 0.31, "isotope": "17O", "quadrupole_coupling_size_MHz": 0.811, "highest_NQR_line_MHz": 0.239}}}, "structure": {"cell": {"a": 5.016, "b": 8.409, "c": 7.85, "beta": 98.09}, "sites": [["Tl", "2e", 0.0274, 0.25, 0.4418], ["V", "2e", 0.0746, 0.25, 0.9291], ["V", "4f", 0.4442, 0.5544, 0.1838], ["O", "2e", 0.4114, 0.25, 0.7454], ["O", "2e", 0.8896, 0.25, 0.0777], ["O", "4f", 0.1207, 0.6005, 0.2262], ["O", "4f", 0.3185, 0.0879, 0.9946], ["O", "4f", 0.4232, 0.5634, 0.6688]], "relaxed_in": "r²SCAN", "starting_structure": "a measured one from the Crystallography Open Database"}, "ground_state": {"method": "r²SCAN", "program": "dft", "energy_above_hull_meV_per_atom": 0, "magnetic_order": "none"}, "notes_on_the_results": {"notes": ["By Löwdin's projections, V1's d orbitals hold 3.20 electrons, and dxy + dx²−y² − (dxz + dyz)/2 − dz² is −0.11, with z along the axis of Vzz; V2's d orbitals hold 3.24 electrons, and dxy + dx²−y² − (dxz + dyz)/2 − dz² is +0.01, with z along the axis of Vzz. These counts move charge from anions to cations, so they compare only between sites with like neighbours, and to about 0.03 electron. A positive imbalance makes Vzz more positive, but uneven p orbitals, which aren't counted, often outweigh it.", "The remaining notes are on the crystal's structure and ground state.", "Learned potentials relaxed some other structures of this formula and put them higher, and DFT didn't calculate them, so one may still be lower."]}, "run_times": {"this_property": ["r²SCAN single point with electric field gradients (24 atoms, 144 k-points): 17 s on 16 vCPUs (AMD EPYC).", "r²SCAN single point (24 atoms, 144 k-points): 18 s on 16 vCPUs (AMD EPYC).", "Together these used 9.3 vCPU-minutes."]}}